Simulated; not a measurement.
{"formula": "LaPt5Si2", "space_group": "Immm", "property": "Bader charges", "method": {"name": "r²SCAN, with Bader's analysis of the density", "program": "our DFT code", "known_error": "In our tests on over 100 crystals, our DFT code's and VASP's mean charges of an element differed by 0.01 e in the median, and by about 0.3 e at most, in perchlorates, where our DFT code's match a calculation with all the electrons."}, "notes": ["Sites are numbered by element in the order of the structure's list, and are given only where an element's atoms differ by 0.05 e or more.", "A Bader charge is not an oxidation state: in a salt it's usually smaller, and in an alloy it also counts how the atoms share the space.", "Our own script averages the atoms' charges, and gives any maximum of the density on a bond between two like atoms of a non-metal or metalloid to those atoms.", "Electrons between the atoms, as in an electride, count as an atom's unless the density has a maximum there.", "The values leave out spin–orbit coupling."], "values": {"mean_charges_e": {"La": 1.71, "Pt": -0.88, "Si": 1.35}, "charges_of_unlike_sites_e": {"Pt1": -0.8, "Pt2": -0.9}, "mean_basin_volumes_Å3": {"La": 19.8, "Pt": 19.7, "Si": 9.1}}, "structure": {"cell": {"a": 3.993, "b": 7.007, "c": 9.751}, "sites": [["La", "2a", 0, 0, 0], ["Pt", "2d", 0.5, 0, 0.5], ["Pt", "8l", 0, 0.1984, 0.3491], ["Si", "4j", 0.5, 0, 0.2562]], "relaxed_in": "r²SCAN", "starting_structure": "a calculated one from the Open Quantum Materials Database"}, "ground_state": {"method": "r²SCAN", "program": "our DFT code", "energy_above_hull_meV_per_atom": 67, "magnetic_order": "none"}, "run_times": {"this_property": ["Our DFT code, r²SCAN single point with Bader charges (8 atoms, 640 k-points): 41 s on 4 vCPUs (AMD EPYC)."]}}